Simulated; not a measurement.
{"formula": "CeO2", "space_group": "Fm-3m", "property": "the band gap in LAK, TASK, mTASK or HLE17, semilocal stand-ins for a hybrid", "method": {"name": "a meta-GGA made for gaps, starting from the crystal as relaxed in r²SCAN", "program": "VASP 6.6.1", "settings": {"functional": "mTASK"}, "run_in": "mTASK", "in_general": "Each meta-GGA is self-consistent on the ground state's structure and magnetic order, without spin–orbit coupling. In our tests against measured gaps, mean errors for s–p semiconductors and wide-gap insulators were: TASK +0.1 and −0.5 eV, mTASK +0.4 and +0.5, LAK −0.2 and −2.4, HLE17 −0.3 and −1.7, and r²SCAN −0.6 and −2.5. All were low for oxides with empty d shells, and TASK averaged −0.7 in oxides and fluorides. VASP gives the levels, and our own scripts find the band edges. Any check in GPAW calls Libxc through a wrapper of our own for LAK and HLE17, and makes some of its PAW files afresh.", "caveats": ["In an insulator, potentials of this kind put the f levels of Ce too near the Fermi level. So a real gap that involves them usually comes out too small, and is often missing where the shell holds electrons."]}, "notes": ["In an insulator, potentials of this kind put the f levels of Ce too near the Fermi level. So a real gap that involves them usually comes out too small, and is often missing where the shell holds electrons."], "values": {"band_gap_in_mTASK_in_eV": 2.54, "excess_of_the_least_direct_gap_over_the_band_gap_in_mTASK_in_eV": 0.08}, "structure": {"cell": {"a": 5.438}, "sites": [["Ce", "4a", 0, 0, 0], ["O", "8c", 0.25, 0.25, 0.25]], "relaxed_in": "r²SCAN", "starting_structure": "a measured one from the Crystallography Open Database"}, "notes_on_the_results": {"notes": ["Band gap in mTASK, by VASP, on the structure that r²SCAN gave: 2.54 eV, indirect, from a point near k = (0.52, 0.52, 0) to L. The least direct gap is 2.62 eV, at a point near k = (0.55, 0.55, 0). Here k is in the reciprocal axes of the conventional cell.", "Band gap in r²SCAN itself, by our DFT code in the ground state: 2.20 eV, indirect, from a point near k = (0.53, 0.53, 0) to L."]}, "run_times": {"this_calculation": ["VASP, mTASK ground state and band-edge search (3 atoms, 6×6×6 k-mesh): 63 s on 16 vCPUs (AMD EPYC)."]}}